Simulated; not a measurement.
{"conductor": "NbP (TaAs type)", "space_group": "I4_1md (109)", "shape": "a free-standing wire along [100]", "atoms_in_the_bare_cut's_repeat": "Nb24P24", "nominal_diameter_nm_at_r²SCAN's_lattice": 1.71, "series": ["The wires of NbP (TaAs type) along [100]"], "about": "The ballistic conductance counts the channels that are open along the current, with the atoms at rest. It's the most that this perfect periodic structure could pass, with ideal contacts, and isn't a resistivity: a real line conducts far less once it's longer than a mean free path, and roughness can scatter its surface's states most.", "method": "Plane-wave PAW DFT in VASP, in r²SCAN, PBEsol and RPBE, at 450 eV, with the datasets P and Nb_pv, about 11 Å of vacuum and no dipole correction. The structure is r²SCAN's, and in PBEsol and RPBE it's scaled evenly to that method's own bulk volume, without being relaxed again. The self-consistent run, which gives the work function, has a Gaussian smearing of 0.06 eV, and k-points that span 60 Å or more. In its fixed potential we took the bands and their slopes at 72 k-points in r²SCAN, on a mesh that is 3 times as fine near the Fermi level. Our own script then continued each level linearly across its cell of that mesh, found the chemical potential at 300 K, and averaged the number of open channels over the electrons' energies. The bulk's values are calculated likewise, along the same direction, with our tests' finer mesh and shorter step, which may still leave them a few per cent too high. The nominal diameter and cross-section are those of a cylinder that holds the conductor's atoms at the bulk's mean volume for an atom. The excess energy is at 0 K, over as much of the bulk crystal as its atoms make. 1 fΩ m² is 10⁻¹⁵ Ω m², and one quantum is 77.5 µS.", "structure_found_by": "Of the round cuts of about this diameter through the crystal, we took the one that breaks the fewest bonds for its girth and keeps near the formula, by a count of bonds and not by DFT. It keeps r²SCAN's bulk lattice along its axis, in the shortest repeat. PBEsol relaxed all its atoms, both as cut and from a shaken start with no symmetry. The shaken one ended no lower, to within 13 meV, so r²SCAN then relaxed the other. Longer repeats and other packings weren't searched, so it needn't be the lowest form, and a real wire might reconstruct or break up. r²SCAN's relaxation has 0.1 eV of smearing, and k-points that span 40 Å or more. With those it also tried a start with parallel moments and one with mixed signs. The cell is 0.165 eV lower with moments, so it was relaxed again with them, and the other methods start from those. Each method's final run also started from larger moments, whose state is taken, with no further relaxation, if it's over 3 meV lower. Another magnetic order may be lower still.", "tests": "Our sums gave free electrons' exact conductance within 1% in one, two and three dimensions, but they can miscount at a node or a small gap, usually upwards, unless the mesh there is very fine. Several metals' bulk conductances are within about 1% of those that a second code, our DFT code, gave by another method, and CoSi's and CuAl2's within 3%. A finer mesh moved most tested bulks' by at most about 1%. In six wires, of Cu, Ru, Mo, NiAl, CoSi and NbAs, a cutoff of 600 eV, 5 Å more vacuum or denser k-points in the self-consistent run moved r²SCAN's conductance by at most 1.3%, its excess energy by 0.2% and its work function by 0.09 eV (2%). Two other settings matter more. ", "lab_check": "The conductance hasn't been checked against measurements. The work functions missed our check, on 24 clean faces of ten elements, in films of 1.5 nm or more, against Derry, Kern and Worth's recommended values (as arXiv:1902.07811 quotes them). On average r²SCAN's were 0.28 eV (5.9%) off, PBEsol's 0.20 eV (4.2%) and RPBE's 0.41 eV (8.7%), mostly too low, where our mark was 5%. Their changes between faces were 38 to 43% off, against a mark of 35%, though about 89% had the right sign.", "doubts": ["Some of these results are doubtful; see the notes after them."], "results": {"r²SCAN": {"ballistic_conductance_along": {"[100]": {"in_quanta_of_2e2_over_h": 6.14, "per_area_of_the_cross_section_per_fOhm_m2": 0.206, "the_bulk's_per_fOhm_m2": 0.0568, "over_the_bulk's": 3.63, "quanta_with_the_chemical_potential_shifted_by_eV": {"-0.2": 5.85, "-0.1": 5.95, "+0.1": 6.61, "+0.2": 8.04}, "percent_in_the_up_spin": 52, "conductivity_over_the_bulk's_if_all_states_had_one_lifetime": 1.29}}, "density_of_states_at_the_chemical_potential_per_eV_and_atom_of_the_conductor": 0.43, "the_bulk's_density_of_states": 0.0444, "work_function_eV": 4.19, "excess_energy_eV_per_atom": 0.529, "excess_energy_per_nominal_surface_J_m2": 2.26, "moments_in_the_atoms'_spheres_muB": {"least": -0.62, "most": 0.76, "sum": 1.07}}, "PBEsol": {"lengths_scaled_by": 0.9912, "ballistic_conductance_along": {"[100]": {"in_quanta_of_2e2_over_h": 6.54, "per_area_of_the_cross_section_per_fOhm_m2": 0.224, "the_bulk's_per_fOhm_m2": 0.0604, "over_the_bulk's": 3.7, "quanta_with_the_chemical_potential_shifted_by_eV": {"-0.2": 6.1, "-0.1": 6.56, "+0.1": 7.38, "+0.2": 8.09}, "percent_in_the_up_spin": 57, "conductivity_over_the_bulk's_if_all_states_had_one_lifetime": 1.12}}, "density_of_states_at_the_chemical_potential_per_eV_and_atom_of_the_conductor": 0.628, "the_bulk's_density_of_states": 0.0478, "work_function_eV": 4.19, "excess_energy_eV_per_atom": 0.569, "excess_energy_per_nominal_surface_J_m2": 2.47, "moments_in_the_atoms'_spheres_muB": {"least": -0.13, "most": 0.4, "sum": 1.27}, "another_state_of_the_spins": {"from": "larger starting moments", "the_cell's_energy_over_the_state_above_eV": 0.014, "moments_muB": {"least": -0.09, "most": 0.37, "sum": 0.95}}}, "RPBE": {"lengths_scaled_by": 1.0047, "ballistic_conductance_along": {"[100]": {"in_quanta_of_2e2_over_h": 6.19, "per_area_of_the_cross_section_per_fOhm_m2": 0.206, "the_bulk's_per_fOhm_m2": 0.0584, "over_the_bulk's": 3.53, "quanta_with_the_chemical_potential_shifted_by_eV": {"-0.2": 6.17, "-0.1": 5.76, "+0.1": 7.06, "+0.2": 8.24}, "percent_in_the_up_spin": 59, "conductivity_over_the_bulk's_if_all_states_had_one_lifetime": 1.12}}, "density_of_states_at_the_chemical_potential_per_eV_and_atom_of_the_conductor": 0.561, "the_bulk's_density_of_states": 0.0503, "work_function_eV": 4.01, "excess_energy_eV_per_atom": 0.465, "excess_energy_per_nominal_surface_J_m2": 1.97, "moments_in_the_atoms'_spheres_muB": {"least": -0.41, "most": 0.6, "sum": 1.1}}, "PBEsol+SOC": {"no_result": "It's magnetic in PBEsol, and we added spin–orbit coupling only where there are no moments."}}, "agreement_on_the_conductance_per_area": {"[100]": {"range_across_methods_as_percent_of_their_mean": 8, "it_is": "above the bulk's in every method"}}, "inside_the_wire": {"about": "In r²SCAN. The shares of the conductance along [100] weigh each state by its projections on the atoms' spheres, which favour d orbitals.", "a_bond_joins_atoms_of_the_ideal_cut_within_A": 3.06, "percent_of_the_bulk's_bonds_lost": 13, "mean_change_in_a_bond's_length_percent": -0.7, "widest_distance_across_between_nuclei_A": 16.5, "percent_of_atoms_that_lost_a_bond": 42, "percent_of_the_conductance_on_those": 67}, "structure_in_r²SCAN": {"repeat_A": [[3.3501, 0.0, 0.0]], "currents'_directions": {"[100]": [1.0, 0.0, 0.0]}, "atoms_A": [["P", 1.675, 7.833, 13.051], ["Nb", 1.675, 6.173, 11.139], ["Nb", 0.0, 6.172, 13.999], ["P", 0.0, 7.851, 10.224], ["P", 1.675, 4.498, 13.039], ["Nb", 1.675, 9.544, 11.139], ["Nb", 0.0, 9.515, 13.993], ["P", 0.0, 4.488, 10.197], ["P", 1.675, 6.129, 15.92], ["Nb", 1.675, 7.818, 8.321], ["P", 1.675, 11.218, 13.068], ["Nb", 1.675, 2.813, 11.124], ["P", 1.675, 9.424, 15.871], ["Nb", 1.675, 4.439, 8.298], ["Nb", 0.0, 2.832, 13.97], ["P", 0.0, 11.187, 10.18], ["Nb", 0.0, 7.804, 16.905], ["P", 0.0, 6.15, 7.402], ["Nb", 0.0, 4.435, 16.88], ["P", 0.0, 9.452, 7.371], ["P", 1.675, 2.822, 15.852], ["Nb", 1.675, 11.204, 8.241], ["P", 1.675, 1.175, 13.054], ["Nb", 1.675, 12.913, 11.156], ["Nb", 0.0, 12.919, 14.021], ["P", 0.0, 1.058, 10.242], ["Nb", 0.0, 11.072, 16.764], ["P", 0.0, 2.743, 7.2], ["P", 0.0, 6.1, 18.854], ["Nb", 0.0, 7.773, 5.43], ["P", 1.675, 12.705, 16.008], ["Nb", 1.675, 1.306, 8.404], ["P", 0.0, 9.539, 18.783], ["Nb", 0.0, 4.612, 5.542], ["Nb", 0.0, 1.154, 16.654], ["P", 0.0, 12.831, 7.054], ["P", 1.675, 14.497, 13.009], ["Nb", 1.675, -0.453, 11.303], ["Nb", 1.675, 7.853, 19.498], ["P", 1.675, 6.058, 4.518], ["Nb", 0.0, -0.443, 13.877], ["P", 0.0, 14.519, 10.088], ["P", 0.0, 2.65, 18.721], ["Nb", 0.0, 10.925, 5.461], ["Nb", 1.675, 4.334, 19.466], ["P", 1.675, 9.449, 4.471], ["P", 1.675, -0.498, 15.788], ["Nb", 1.675, 14.21, 8.339]], "their_moments_muB": [0.0, 0.0, 0.04, 0.0, 0.0, 0.02, 0.0, 0.0, 0.0, 0.0, 0.0, 0.0, 0.0, 0.02, 0.02, -0.01, -0.02, -0.01, -0.04, 0.0, 0.0, 0.06, 0.0, 0.02, -0.01, -0.01, -0.04, -0.03, -0.02, -0.05, 0.0, 0.76, -0.02, 0.48, 0.14, 0.02, 0.01, -0.35, 0.46, -0.02, 0.15, 0.03, -0.02, -0.55, 0.57, 0.03, -0.02, -0.6]}, "notes_on_the_results": {"doubts": ["It has moments in r²SCAN, unlike the bulk in these runs. r²SCAN tends to overestimate a metal's moments, so they may be too large or spurious.", "In PBEsol two starts ended in different states of the spins. "]}, "run_times": ["r²SCAN relaxation of a bulk crystal, in VASP, 2 runs (4 atoms): 45 to 303 s each on 16 vCPUs (AMD EPYC, Intel Xeon).", "r²SCAN bands of a bulk crystal, in VASP (4 atoms): 7,764 s on 32 vCPUs (AMD EPYC).", "PBEsol relaxation of a bulk crystal, in VASP, 2 runs (4 atoms): 20 to 93 s each on 16 vCPUs (AMD EPYC).", "PBEsol bands of a bulk crystal, in VASP (4 atoms): 2,304 s on 32 vCPUs (AMD EPYC).", "RPBE relaxation of a bulk crystal, in VASP, 2 runs (4 atoms): 23 to 115 s each on 16 vCPUs (AMD EPYC).", "RPBE bands of a bulk crystal, in VASP (4 atoms): 3,705 s on 32 vCPUs (AMD EPYC).", "PBEsol bands with spin–orbit coupling of a bulk crystal, in VASP (4 atoms): 16,345 s on 32 vCPUs (Intel Xeon).", "PBEsol relaxation of a wire, in VASP, 2 runs (48 atoms): 4,622 to 5,431 s each on 32 vCPUs (AMD EPYC).", "r²SCAN relaxation of a wire, in VASP, 2 runs (48 atoms): 5,138 to 9,166 s each on 32 vCPUs (AMD EPYC, Intel Xeon).", "r²SCAN single point of a wire, in VASP, 3 runs (48 atoms): 2,338 to 22,033 s each on 32 vCPUs (AMD EPYC).", "r²SCAN relaxation of a wire, in VASP, which ended unfinished (48 atoms): 10,925 s on 32 vCPUs (Intel Xeon).", "r²SCAN bands of a wire, in VASP (48 atoms): 17,760 s on 32 vCPUs (AMD EPYC).", "r²SCAN single point of a bulk crystal, in VASP (4 atoms): 280 s on 16 vCPUs (AMD EPYC).", "PBEsol bands of a wire, in VASP (48 atoms): 21,242 s on 32 vCPUs (AMD EPYC).", "PBEsol single point of a wire, in VASP (48 atoms): 1,899 s on 32 vCPUs (AMD EPYC).", "PBEsol single point of a bulk crystal, in VASP (4 atoms): 90 s on 16 vCPUs (AMD EPYC).", "RPBE bands of a wire, in VASP (48 atoms): 12,657 s on 32 vCPUs (AMD EPYC).", "RPBE single point of a wire, in VASP (48 atoms): 2,156 s on 32 vCPUs (AMD EPYC).", "RPBE single point of a bulk crystal, in VASP (4 atoms): 75 s on 16 vCPUs (Intel Xeon)."]}